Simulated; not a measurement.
{"formula": "K2Li2SiO4", "space_group": "P-1", "property": "refractive index and optical absorption", "method": {"name": "r²SCAN by independent particles, moved to HSE06's gap, without excitons, local fields, phonons or spin–orbit coupling", "program": "dft", "known_error": "In our tests on 54 crystals with direct gaps over 1.2 eV, it missed the refractive index measured below the gap by 3% on average, while Abbe numbers were about a quarter too high, and absorption near the edge was often only half the measured."}, "notes": ["The remaining notes are on the crystal's structure and ground state.", "The gap in r²SCAN is typically 20 to 30% too narrow, by our tests."], "values": {"refractive_index_at_long_wavelengths": 1.58, "electronic_permittivity": 2.48, "refractive_index_at_589_nm": 1.59, "refractive_index_at_589_nm_by_polarisation": {"at 28° from b": 1.58, "at 15° from a": 1.59, "at 22° from c": 1.6}, "birefringence_at_long_wavelengths": 0.019, "birefringence_at_589_nm": 0.02, "abbe_number": 63, "onset_of_direct_absorption_at_1_per_μm_eV": 6.77, "onset_above_band_gap_eV": 0.87, "onset_of_direct_absorption_at_10_per_μm_eV": 7.41, "direct_absorption_at_589_nm_per_μm": 0, "efficiency_of_an_ideal_solar_cell_0.5_μm_thick_by_direct_absorption_percent": 0.0}, "structure": {"cell": {"a": 5.371, "b": 5.559, "c": 8.338, "alpha": 83.03, "beta": 73.35, "gamma": 83.74}, "sites": [["K", "2i", 0.023, 0.1508, 0.2596], ["K", "2i", 0.2884, 0.7267, 0.0243], ["Li", "2i", 0.1962, 0.5955, 0.419], ["Li", "2i", 0.4254, 0.1873, 0.4378], ["Si", "2i", 0.351, 0.3104, 0.7312], ["O", "2i", 0.1337, 0.3587, 0.622], ["O", "2i", 0.2267, 0.1999, 0.9222], ["O", "2i", 0.4092, 0.8709, 0.3784], ["O", "2i", 0.4904, 0.5602, 0.729]], "relaxed_in": "r²SCAN", "starting_structure": "a guess, made by putting other elements into another crystal's structure, and relaxing or resizing it with learned potentials"}, "ground_state": {"method": "r²SCAN", "program": "dft", "energy_above_hull_meV_per_atom": 0, "magnetic_order": "none"}, "notes_on_the_results": {"notes": ["Every transition is moved up by 0.98 eV, which makes the least direct gap 6.03 eV, as in HSE06. The band gap in HSE06 is 5.90 eV, and without phonons nothing is absorbed between the two.", "The transition across r²SCAN's least direct gap, at Γ, is weak: its Kane energy 2|p|²/m is 0.06 eV, as a mean over polarisations. The first transition at that point whose mean Kane energy is 1 eV or more lies 0.96 eV higher.", "Direct absorption that is under 1 per μm, but can still matter in a thick piece, begins at the least direct gap of 6.03 eV.", "Some polarisation reaches 1 per μm at 6.62 eV, and at 6.97 eV all of them do, a spread of 0.35 eV. The first polarisation lies at 23° from b and the last at 33° from a, 67° apart.", "Up to 13 eV, the mean ε₂, smoothed by 0.1 eV, has a peak of 2.8 at 10.1 eV.", "The onsets share the error of HSE06's gap. In our tests on crystals other than halides to which it gave 4 to 6 eV, HSE06 missed 14 measured band gaps by 0.4 eV on average, nearly always too narrow, and 28 edges of absorption by as much, either way."]}, "run_times": {"this_property": ["HSE06 single point with band energies (18 atoms, 24 k-points, bands at 5 k-points): 11 s on 16 vCPUs (AMD EPYC).", "r²SCAN single point with independent-particle optics (18 atoms, 84 k-points, 104 bands, k·p interpolation between the k-points): 18 s on 16 vCPUs (AMD EPYC).", "r²SCAN single point with independent-particle optics (18 atoms, 84 k-points, 1 k-point for the optics, 34 empty bands): 7 s on 16 vCPUs (AMD EPYC).", "Together these used 9.6 vCPU-minutes."]}}